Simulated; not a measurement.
{"formula": "Cu2ZnGeSe2S2", "space_group": "Pmn2_1", "property": "Raman spectrum", "method": {"name": "harmonic modes at Γ, from force constants, Born charges and Raman tensors by perturbation theory in r²SCAN, with Placzek's formula for a powder's areas at 532 nm and 300 K, off resonance", "program": "The DFT code, with our own scripts for the modes, their symmetries and their areas", "known_error": "In our tests on 40 insulators, half of 110 measured Raman lines were met within 1.4%, and nine in ten within 7%."}, "notes": ["Strongest means of largest area. Widths aren't calculated, and a narrow line may stand taller.", "Only a few kinds of bond are examined in naming a mode's motion, so it may also stretch others.", "Copper's filled 3d levels lie too high in r²SCAN, which often makes the gap far too narrow, so the electrons' response may be several times too large.", "Stability away from Γ wasn't calculated.", "The remaining notes are on the crystal's structure and ground state.", "r²SCAN puts Cu's and Ag's filled d levels too high, so such a compound's gap is typically 0.6 to 1.1 eV too narrow, and can close."], "caution": "Some of these results are doubtful; see the notes after them.", "values": {"lines_allowed_by_symmetry": 45, "strongest_line_cm-1": null, "strongest_line_percent_of_area": null, "strongest_line_efficiency_1e-9_per_cm_per_sr": null, "total_efficiency_1e-9_per_cm_per_sr": null, "lines": [{"frequency_cm-1": 56, "symmetry": "A2", "area_percent_of_strongest": null, "kinetic_energy_and_motion": "Se 49%, Zn 31%, Ge 19%"}, {"frequency_cm-1": 60, "symmetry": "A2", "area_percent_of_strongest": null, "kinetic_energy_and_motion": "Cu 75%, S 19%"}, {"frequency_cm-1": 64, "symmetry": "A1", "area_percent_of_strongest": null, "kinetic_energy_and_motion": "Cu 42%, Se 29%, Zn 16%"}, {"frequency_cm-1": 71, "symmetry": "B1", "area_percent_of_strongest": null, "kinetic_energy_and_motion": "Cu 52%, Zn 21%, Se 19%"}, {"frequency_cm-1": 74, "symmetry": "A2", "area_percent_of_strongest": null, "kinetic_energy_and_motion": "Cu 70%, Se 26%"}, {"frequency_cm-1": 77, "symmetry": "B1", "area_percent_of_strongest": null, "kinetic_energy_and_motion": "Cu 69%, Se 20%"}, {"frequency_cm-1": 82, "symmetry": "B2", "area_percent_of_strongest": null, "kinetic_energy_and_motion": "Cu 38%, Zn 31%, Se 23%"}, {"frequency_cm-1": 88, "symmetry": "A1", "area_percent_of_strongest": null, "kinetic_energy_and_motion": "Zn 39%, Cu 20%"}, {"frequency_cm-1": 92, "symmetry": "A2", "area_percent_of_strongest": null, "kinetic_energy_and_motion": "Cu 66%, Se 21%"}, {"frequency_cm-1": 93, "symmetry": "B2", "area_percent_of_strongest": null, "kinetic_energy_and_motion": "Ge 31%, Cu 26%, Zn 16%"}, {"frequency_cm-1": 101, "symmetry": "B1", "area_percent_of_strongest": null, "kinetic_energy_and_motion": "Cu 60%, Se 25%"}, {"frequency_cm-1": 103, "symmetry": "A1", "area_percent_of_strongest": null, "kinetic_energy_and_motion": "Zn 31%, Ge 27%, Cu 21%"}, {"frequency_cm-1": 110, "symmetry": "B2", "area_percent_of_strongest": null, "kinetic_energy_and_motion": "Zn 49%, Cu 17%, Ge 16%"}, {"frequency_cm-1": 113, "symmetry": "A1", "area_percent_of_strongest": null, "kinetic_energy_and_motion": "Cu 50%, Ge 18%, Zn 17%"}, {"frequency_cm-1": 133, "symmetry": "B2", "area_percent_of_strongest": null, "kinetic_energy_and_motion": "Cu 74%"}, {"frequency_cm-1": 135, "symmetry": "A2", "area_percent_of_strongest": null, "kinetic_energy_and_motion": "Se 35%, Zn 24%, Cu 24%"}, {"frequency_cm-1": 142, "symmetry": "B2", "area_percent_of_strongest": null, "kinetic_energy_and_motion": "Cu 57%, Se 22%"}, {"frequency_cm-1": 146, "symmetry": "B1", "area_percent_of_strongest": null, "kinetic_energy_and_motion": "Cu 39%, Se 27%, Zn 24%"}, {"frequency_cm-1": 149, "symmetry": "A1", "area_percent_of_strongest": null, "kinetic_energy_and_motion": "Cu 62%, Se 22%"}, {"frequency_cm-1": 174, "symmetry": "A1", "area_percent_of_strongest": null, "kinetic_energy_and_motion": "Cu 45%, Ge 22%, Zn 22%"}, {"frequency_cm-1": 175, "symmetry": "B2", "area_percent_of_strongest": null, "kinetic_energy_and_motion": "Cu 31%, Ge 31%, Zn 19%"}, {"frequency_cm-1": 182, "symmetry": "B1", "area_percent_of_strongest": null, "kinetic_energy_and_motion": "Se 70%, Cu 16%"}, {"frequency_cm-1": 183, "symmetry": "A2", "area_percent_of_strongest": null, "kinetic_energy_and_motion": "Se 65%, Cu 33%"}, {"frequency_cm-1": 186, "symmetry": "A1", "area_percent_of_strongest": null, "kinetic_energy_and_motion": "Se 57%, Cu 29%"}, {"frequency_cm-1": 189, "symmetry": "B2", "area_percent_of_strongest": null, "kinetic_energy_and_motion": "Se 72%, Cu 17%"}, {"frequency_cm-1": 191, "symmetry": "A2", "area_percent_of_strongest": null, "kinetic_energy_and_motion": "Se 58%, Zn 41%"}, {"frequency_cm-1": 196, "symmetry": "B1", "area_percent_of_strongest": null, "kinetic_energy_and_motion": "Se 64%, Zn 27%"}, {"frequency_cm-1": 206, "symmetry": "A1", "area_percent_of_strongest": null, "kinetic_energy_and_motion": "Se 72%, Zn 23%"}, {"frequency_cm-1": 211, "symmetry": "B2", "area_percent_of_strongest": null, "kinetic_energy_and_motion": "Se 65%, Zn 23%"}, {"frequency_cm-1": 238, "symmetry": "B2", "area_percent_of_strongest": null, "kinetic_energy_and_motion": "Se 46%, Ge 27%, S 20%"}, {"frequency_cm-1": 242, "symmetry": "A1", "area_percent_of_strongest": null, "kinetic_energy_and_motion": "Se 52%, Ge 28%"}, {"frequency_cm-1": 263, "symmetry": "A2", "area_percent_of_strongest": null, "kinetic_energy_and_motion": "S 44%, Ge 25%, Se 17%; stretches Cu–S"}, {"frequency_cm-1": 263, "symmetry": "B1", "area_percent_of_strongest": null, "kinetic_energy_and_motion": "Ge 53%, Se 29%"}, {"frequency_cm-1": 265, "symmetry": "B1", "area_percent_of_strongest": null, "kinetic_energy_and_motion": "S 63%, Cu 18%; stretches Cu–S"}, {"frequency_cm-1": 266, "symmetry": "A2", "area_percent_of_strongest": null, "kinetic_energy_and_motion": "S 37%, Ge 30%, Se 23%; stretches Cu–S"}, {"frequency_cm-1": 277, "symmetry": "A1", "area_percent_of_strongest": null, "kinetic_energy_and_motion": "S 85%"}, {"frequency_cm-1": 289, "symmetry": "B2", "area_percent_of_strongest": null, "kinetic_energy_and_motion": "S 79%"}, {"frequency_cm-1": 303, "symmetry": "B2", "area_percent_of_strongest": null, "kinetic_energy_and_motion": "S 81%, Zn 17%"}, {"frequency_cm-1": 304, "symmetry": "A1", "area_percent_of_strongest": null, "kinetic_energy_and_motion": "S 79%, Zn 16%"}, {"frequency_cm-1": 305, "symmetry": "B1", "area_percent_of_strongest": null, "kinetic_energy_and_motion": "S 92%; stretches Cu–S"}, {"frequency_cm-1": 309, "symmetry": "A2", "area_percent_of_strongest": null, "kinetic_energy_and_motion": "S 87%; stretches Cu–S"}, {"frequency_cm-1": 339, "symmetry": "A1", "area_percent_of_strongest": null, "kinetic_energy_and_motion": "S 78%, Ge 20%; stretches Ge–S"}, {"frequency_cm-1": 346, "symmetry": "B2", "area_percent_of_strongest": null, "kinetic_energy_and_motion": "S 74%, Ge 23%; stretches Ge–S"}, {"frequency_cm-1": 362, "symmetry": "A1", "area_percent_of_strongest": null, "kinetic_energy_and_motion": "S 73%, Ge 26%; stretches Ge–S"}, {"frequency_cm-1": 362, "symmetry": "B2", "area_percent_of_strongest": null, "kinetic_energy_and_motion": "S 70%, Ge 30%; stretches Ge–S"}], "optical_modes_by_where_symmetry_allows_them": {"Raman": "10A2", "Raman and infrared": "13A1 + 9B1 + 13B2"}, "mean_electronic_permittivity": 8.7}, "structure": {"cell": {"a": 7.672, "b": 6.646, "c": 6.309}, "sites": [["Cu", "4b", 0.249, 0.1895, 0], ["Zn", "2a", 0, 0.3541, 0.485], ["Ge", "2a", 0, 0.6616, 0.9889], ["Se", "4b", 0.2479, 0.8385, 0.1195], ["S", "2a", 0, 0.3431, 0.1126], ["S", "2a", 0, 0.6768, 0.6288]], "relaxed_in": "r²SCAN", "starting_structure": "a calculated one from the Materials Project"}, "ground_state": {"method": "r²SCAN", "program": "dft", "energy_above_hull_meV_per_atom": 7, "magnetic_order": "none"}, "notes_on_the_results": {"notes": ["In r²SCAN the least direct gap is only 0.62 eV, under our limit of 0.7 eV, below which a response of third order depends strongly on the gap, and may not be converged. So the lines' areas are unsettled, and nothing that rests on them counts as a value.", "By the unsettled areas, the line of largest area, at 242 cm⁻¹ and of symmetry A1, has an efficiency of 16416 × 10⁻⁹ per cm and steradian, and 39% of the area of all the transverse lines. Together, they have 42118 × 10⁻⁹ per cm and steradian.", "In the vibration at 242 cm⁻¹, with the largest move of an atom taken as 0.1 Å, the first-order changes of length include +0.02 Å for Ge–S (2.26 to 2.27 Å long), −0.04 to −0.03 Å for Cu–S (2.27 to 2.28 Å long), −0.06 to −0.01 Å for Zn–S (2.33 to 2.35 Å long, and changing most at 2.33), +0.15 Å for Ge–Se (2.38 Å long), −0.04 to −0.03 Å for Cu–Se (2.41 to 2.45 Å long, and changing most at 2.45) and +0.03 Å for Zn–Se (2.47 Å long).", "For the three strongest lines by the unsettled areas, the sites with at least 15% of the kinetic energy are: Se (52%) and Ge (28%) in the A1 line at 242 cm⁻¹; S2 (53%), S1 (25%) and Ge (20%) in the A1 line at 339 cm⁻¹; Se (57%) and Cu (29%) in the A1 line at 186 cm⁻¹. An element's sites are numbered in the structure's order.", "With a least direct gap of only 0.62 eV in r²SCAN, the Raman strengths are rough, and in our test a gap of 1.2 eV gave ZnO the wrong strongest line. They grow fast as a gap narrows, so any error in the gap shows in them, and a laser of 2.33 eV that is near the real gap, or above it, gives other strengths, by resonance.", "Polar modes are given at their transverse frequencies, with only the Raman area that is scattered within about 15 cm⁻¹ of those. Their longitudinal and oblique waves scatter at other frequencies, up to 374 cm⁻¹, and are left out of the lines, the total and the shares.", "The remaining notes are on the crystal's structure and ground state.", "Learned potentials relaxed some other structures of this formula and put them higher, and DFT didn't calculate them, so one may still be lower."]}, "run_times": {"this_property": ["r²SCAN DFPT Γ-point phonons, permittivity and Born charges with their ground state (16 atoms, 120 k-points, further k-points of its own for the field's response): 3.0 min on 16 vCPUs (AMD EPYC).", "r²SCAN DFPT Raman tensors and χ⁽²⁾ with their ground state (16 atoms, 48 k-points, 336-point k-mesh for the density and further k-points of its own for the field's response): 33 min on 16 vCPUs (AMD EPYC).", "Together these used 9.7 vCPU-hours."]}}